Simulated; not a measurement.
{"formula": "Sc3CoGa5", "space_group": "Amm2", "property": "magnetic ground state among collinear orders", "method": {"name": "r²SCAN", "program": "dft", "known_error": "On metals of V to Ni other than oxides and halides in our tests, it told rightly whether a magnet has a net moment or is an antiferromagnet in 82 of 96, made strong magnets' net moments 14% too large on average, and gave moments to 13 of 22 that have no magnetic order. Its competing phases and elements may have used any of our builds. Put on one zero, their energies agreed within 0.13 meV per atom in nine of ten, but about one magnetic run in fifty ended in another state."}, "notes": ["The moments are spins alone, and a site's is that within a sphere whose radius is about 0.4 of its atom's shortest bond.", "r²SCAN puts the magnetic metals Cr, Fe and Co too low in energy beside many of their compounds, so one that has been made can seem unstable, most of all where that element is among its competing phases.", "Plain r²SCAN's moments in the antiferromagnetic metals that we tested were about right where the measured ones are large, but 1 to 2 μB too high where those are about 2 μB or less. Plain r²SCAN also gives moments, small or large, to many metals that have no magnetic order."], "caution": "Some of these results are doubtful; see the notes after them.", "structure": {"cell": {"a": 4.085, "b": 11.761, "c": 6.337}, "sites": [["Sc", "2a", 0, 0, 0], ["Sc", "4d", 0, 0.2156, 0.3367], ["Co", "2b", 0.5, 0, 0.3137], ["Ga", "2a", 0, 0, 0.5171], ["Ga", "4e", 0.5, 0.1293, 0.6468], ["Ga", "4e", 0.5, 0.1557, 0.0544]], "relaxed_in": "r²SCAN", "starting_structure": "a calculated one from the Materials Project"}, "values": {"magnetic_order": "antiferromagnetic", "kind_of_order_is_decided_in_this_method": true, "net_moment_μB_per_formula_unit": 0.0, "site_moments_μB": {"Co": [0.98, -0.98]}, "list_of_orders": [{"order": "spins opposed in all of the Co–Co pairs at 4.11 Å, half at 6.28 Å and 1/4 at 6.67 Å (0.8 μB on Co)", "energy_meV_per_magnetic_atom": -14.9}, {"order": "the ground state's order (spins opposed in all of the Co–Co pairs at 4.11 Å, none at 6.28 Å and none at 6.67 Å)", "energy_meV_per_magnetic_atom": -14.7}, {"order": "spins opposed in all of the Co–Co pairs at 4.11 Å, all at 6.28 Å and half at 6.67 Å (0.7 μB on Co)", "energy_meV_per_magnetic_atom": -12.9}, {"order": "spins opposed in all of the Co–Co pairs at 4.11 Å, none at 6.28 Å and all at 6.67 Å (0.7 μB on Co)", "energy_meV_per_magnetic_atom": -12.2}, {"order": "no moments", "energy_meV_per_magnetic_atom": 0}]}, "ground_state": {"method": "r²SCAN", "program": "dft", "energy_above_hull_meV_per_atom": 49}, "notes_on_the_results": {"notes": ["By their coarse meshes of k-points, the list's energies can be several meV off.", "The crystal lies 49 meV per atom above another structure of this formula, one built by analogy with a form of Lu₃CoGa₅, in space group P-62m.", "Spins are opposed in all of the Co–Co pairs at 4.08 Å. The spins form alternating (100) layers, 4.1 Å apart. Only some starts reach its moments, and DFT often gives such a metal moments that the real one lacks, so this one's may not be real.", "This is the lowest state found from ten collinear starts. The list's distances and energies, per Co, are from rougher runs with fewer k-points, on the structure relaxed from parallel spins. With the two compared states relaxed and with the full k-points, this state lies 29 meV per Co below the state without moments. The order that is lowest in the list has no final run to set against this one, so the pattern of the opposed spins is in doubt."]}}